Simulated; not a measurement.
{"material": "amorphous SiO₂/largely crystalline HfO₂ with an oxide layer of 75% Al and 25% W", "family": "dipole layers between amorphous silica and largely crystalline hafnia", "design": {"dopant": "W", "codopant": "Al", "share": 75}, "added_cations_1e14_per_cm2": {"Al": 5.44, "W": 1.81}, "method": "Learned potentials made this structure. NEP89 quenched the two films, and PET-MAD relaxed them, and then, with every mass set to 25 u, melted the middle of the stack at 5000 K, held it at 3200 K for 4.5 ps, cooled it to 1400 K in 9 ps and then to 100 K, and relaxed it. r²SCAN at 500 eV (PAW, Γ point, dipole correction) then relaxed it for up to 12 steps, towards 0.12 eV/Å. Atoms tagged 0 stayed where the potentials put them, and those tagged 2 moved as one body. The undoped stacks' and crystalline oxides' values were calculated beforehand in the DFT code, with the same PAW files. A threshold shift is the vacuum step of a blank, which is the same stack with a layer of HfO₂, less this stack's.", "check_against_measurements": "This method missed its check: for six elements, differences between mean shifts were 0.32 V off, where 0.25 was allowed and predicting no change gives 0.44. That supports a large change's direction, and not its size. The other quantities are unchecked. Measured with Al alone, in other stacks: +40 mV for each 10¹⁴/cm² (Suarez-Segovia et al., IEEE Electron Device Letters), and +0.12 V for 0.56 nm of its oxide (Zheng et al., IEEE Transactions on Electron Devices, 2022). No measured shift was compared for W.", "limits": "There is no silicon channel, gate metal or fixed charge, and the layer was put at the interface by hand. The potentials have no explicit long-range electrostatics. PET-MAD's energies favour large dipoles more than r²SCAN's do, so it probably exaggerates differences between layers. The slab's free faces can set its gap. The melt's height is fixed by an assumed volume for each oxide, which the added thickness mostly repeats.", "note": "This is one small glass. Its step scatters from glass to glass by 0.6 to 1.2 V, depending on the layer, so only the mean of many is a prediction. A state's shares are as the DFT code divides it among the atoms, and another division would give other shares.", "zero_of_the_shifts": "The blank only adds HfO₂ to HfO₂, which should shift nothing, yet its vacuum step lies 0.26 ± 0.05 V from that of the stack with no layer, for an unknown cause. So the zero of these shifts is unsure by about that much, and those from the blank were mostly more negative than the measured ones.", "threshold_shift_of_all_cells_V": {"mean": 0.065, "standard_error": 0.077, "cells": 125, "mean_from_the_stack_with_no_layer": 0.329}, "r2SCAN": {"vacuum_step_hafnia_less_silica_eV": 0.136, "slab_gap_eV": 1.884, "highest_filled_state_shares": {"O": 0.95, "Si": 0.0, "Hf": 0.05, "Al": 0.0, "W": 0.0}, "lowest_empty_state_shares": {"O": 0.37, "Si": 0.02, "Hf": 0.01, "Al": 0.02, "W": 0.59}, "threshold_shift_V": -1.706, "largest_force_left_eV_per_angstrom": 0.075, "dopants": {"Al": {"effective_coordination_number": 4.03, "oxygen_bond_angstrom": 1.774, "share_of_its_oxygens_on_Si": 0.3, "share_of_its_oxygens_on_Hf": 0.6}, "W": {"effective_coordination_number": 4.56, "oxygen_bond_angstrom": 1.839, "share_of_its_oxygens_on_Si": 0.4, "share_of_its_oxygens_on_Hf": 0.3}}, "Si_O_Si_bridges": 40, "oxygens_on_one_Si": 15, "O_O_bonds": 0}, "structure_from_the_learned_potentials": {"cell_angstrom": [10.5, 10.5, 29.0], "elements": "O Si Si O O Si Si O O Si O O O O O O Si Si O O O O O Si O O O O O Si O O Si Si Si O O O O O Si O Si O O Si O Si O O O O O O Si Si Si O Si O Si O O O O O Si Si Si O O O O O O O Hf O O Hf Hf O Hf O Hf O O Hf O O O Hf O O Hf O Hf O O Hf O O O O Hf O O O Hf Hf O O O Hf O Hf O Hf O O O Hf O Hf O Hf O O O Hf O O Hf O O Hf O Hf O O O Hf O O O O O Al O O O Al O Al O O Al O O O Al O O W Al O W", "tags": "01110110100100100000110011110000010110001101001101000110001101001101100012212112121121211212222111121122221221122221211121122112121112212211212211111111111111111111111", "positions_angstrom": [[3.617, 1.126, 7.317], [6.745, 6.725, 11.63], [7.134, 2.088, 16.627], [8.615, 3.67, 10.988], [2.63, 7.328, 5.49], [0.213, 8.759, 11.788], [1.281, 2.016, 10.468], [6.095, 4.151, 5.728], [1.294, 8.099, 12.704], [1.507, 3.139, 6.113], [9.418, 0.23, 5.944], [3.112, 8.644, 9.96], [2.141, 4.634, 5.874], [0.182, 6.115, 5.936], [6.138, 3.022, 10.116], [10.441, 2.784, 5.781], [6.279, 2.517, 5.918], [1.749, 6.162, 6.266], [7.219, 9.412, 6.796], [8.988, 1.961, 7.867], [5.988, 2.312, 15.44], [7.937, 7.112, 10.562], [2.459, 2.173, 5.216], [8.832, 9.543, 6.897], [4.364, 2.342, 13.552], [5.352, 7.422, 11.136], [3.313, 6.657, 13.716], [0.65, 3.491, 10.204], [9.32, 8.074, 6.501], [2.61, 7.685, 8.586], [4.846, 8.746, 6.257], [6.202, 2.205, 7.517], [6.778, 5.261, 6.718], [2.118, 7.645, 14.086], [9.443, 6.507, 6.872], [0.312, 0.955, 9.755], [6.6, 5.098, 11.732], [1.699, 2.822, 7.708], [9.465, 6.393, 8.504], [7.808, 2.2, 5.466], [10.11, 4.242, 11.177], [8.346, 0.955, 10.39], [3.26, 8.761, 6.034], [10.181, 5.816, 10.942], [5.09, 1.649, 5.201], [9.194, 1.832, 6.242], [2.751, 1.802, 9.854], [4.778, 3.253, 14.886], [9.324, 9.931, 8.396], [10.426, 8.181, 10.337], [3.969, 6.852, 8.9], [2.619, 8.9, 7.512], [6.53, 4.688, 8.218], [9.341, 1.728, 13.33], [7.028, 3.577, 11.336], [3.077, 2.262, 8.344], [6.088, 8.315, 7.163], [6.265, 6.781, 6.673], [9.425, 6.881, 10.019], [1.361, 1.828, 12.092], [3.602, 1.123, 5.686], [4.719, 0.508, 11.527], [8.343, 5.433, 6.373], [1.749, 6.509, 7.874], [1.337, 1.171, 14.591], [0.141, 4.05, 12.677], [5.746, 3.326, 8.595], [9.309, 0.894, 9.105], [4.693, 7.962, 9.787], [5.972, 8.356, 8.796], [3.092, 10.142, 5.184], [4.138, 3.494, 8.444], [8.73, 6.648, 16.203], [0.258, 7.934, 21.793], [0.307, 9.685, 23.748], [6.178, 6.095, 17.718], [1.673, 9.684, 22.273], [3.411, 3.323, 15.788], [7.465, 3.509, 17.276], [6.922, 2.677, 22.291], [1.651, 10.45, 16.158], [5.511, 0.932, 21.803], [7.186, 7.716, 16.819], [1.327, 1.076, 17.752], [9.514, 4.428, 23.383], [0.784, 5.938, 17.497], [8.366, 9.681, 23.813], [0.603, 4.56, 19.431], [7.774, 7.773, 18.886], [8.033, 4.427, 22.005], [6.619, 6.014, 20.234], [6.922, 6.178, 22.291], [3.109, 9.682, 23.807], [8.368, 6.181, 23.813], [1.673, 2.683, 22.27], [6.485, 9.68, 20.163], [5.875, 7.768, 19.635], [6.423, 1.114, 17.714], [6.828, 2.736, 20.07], [6.925, 9.679, 22.287], [1.818, 9.694, 20.116], [5.136, 10.089, 14.183], [5.552, 2.677, 23.764], [5.506, 4.426, 21.805], [1.672, 6.184, 22.273], [2.788, 7.934, 21.989], [1.55, 6.184, 20.106], [8.036, 7.929, 22.0], [9.512, 7.93, 23.383], [7.25, 4.442, 19.024], [10.469, 9.478, 15.581], [5.508, 7.923, 21.804], [8.366, 2.677, 23.816], [9.514, 0.93, 23.382], [5.553, 6.175, 23.764], [3.33, 2.401, 17.75], [0.256, 4.432, 21.792], [1.817, 4.886, 16.139], [1.804, 3.769, 17.827], [2.554, 8.822, 17.335], [0.309, 2.683, 23.749], [5.851, 1.024, 19.619], [4.534, 3.938, 18.29], [4.255, 4.431, 23.385], [5.551, 9.679, 23.754], [4.33, 9.285, 16.215], [8.414, 1.327, 15.974], [2.79, 0.931, 21.987], [0.132, 8.181, 18.576], [4.255, 7.93, 23.385], [5.528, 8.808, 17.702], [0.637, 3.622, 15.043], [0.667, 0.798, 19.677], [2.786, 4.436, 21.989], [0.308, 6.181, 23.75], [10.355, 7.542, 16.61], [0.261, 0.937, 21.791], [4.256, 0.93, 23.384], [5.494, 7.708, 15.239], [1.202, 2.707, 20.103], [8.039, 0.93, 21.996], [2.071, 7.934, 19.191], [3.11, 2.682, 23.8], [3.109, 6.184, 23.804], [9.805, 9.892, 12.3], [3.621, 0.64, 16.415], [5.274, 4.718, 14.508], [4.558, 6.238, 14.87], [9.404, 0.054, 19.524], [9.19, 4.628, 19.204], [2.675, 8.986, 14.823], [8.808, 10.166, 15.851], [3.596, 5.96, 16.394], [6.522, 8.856, 13.875], [8.729, 9.146, 17.255], [7.027, 7.436, 13.018], [8.516, 0.626, 12.087], [1.108, 6.798, 15.074], [3.968, 6.99, 19.063], [3.968, 1.273, 19.223], [4.482, 5.65, 17.934], [7.12, 10.339, 12.815], [7.556, 9.146, 15.207], [0.442, 2.435, 13.649], [9.056, 8.967, 18.966], [6.834, 2.351, 12.43], [5.487, 0.993, 12.942]]}, "structure_after_r2SCAN": {"cell_angstrom": [10.5, 10.5, 29.0], "elements": "O Si Si O O Si Si O O Si O O O O O O Si Si O O O O O Si O O O O O Si O O Si Si Si O O O O O Si O Si O O Si O Si O O O O O O Si Si Si O Si O Si O O O O O Si Si Si O O O O O O O Hf O O Hf Hf O Hf O Hf O O Hf O O O Hf O O Hf O Hf O O Hf O O O O Hf O O O Hf Hf O O O Hf O Hf O Hf O O O Hf O Hf O Hf O O O Hf O O Hf O O Hf O Hf O O O Hf O O O O O Al O O O Al O Al O O Al O O O Al O O W Al O W", "tags": "01110110100100100000110011110000010110001101001101000110001101001101100012212112121121211212222111121122221221122221211121122112121112212211212211111111111111111111111", "positions_angstrom": [[3.617, 1.126, 7.317], [6.698, 6.606, 11.633], [7.155, 1.892, 16.671], [8.605, 3.663, 11.076], [2.63, 7.328, 5.49], [0.136, 8.721, 11.898], [1.298, 1.961, 10.484], [6.095, 4.151, 5.728], [1.216, 8.003, 12.776], [1.507, 3.139, 6.113], [9.418, 0.23, 5.944], [3.121, 8.647, 9.955], [2.141, 4.634, 5.874], [0.182, 6.115, 5.936], [6.165, 2.965, 10.095], [10.441, 2.784, 5.781], [6.279, 2.517, 5.918], [1.749, 6.162, 6.266], [7.219, 9.412, 6.796], [8.988, 1.961, 7.867], [6.01, 2.154, 15.486], [7.882, 6.923, 10.547], [2.459, 2.173, 5.216], [8.832, 9.543, 6.897], [4.389, 2.193, 13.591], [5.339, 7.367, 11.131], [3.339, 6.561, 13.72], [0.62, 3.412, 10.21], [9.32, 8.074, 6.501], [2.61, 7.685, 8.586], [4.846, 8.746, 6.257], [6.202, 2.205, 7.517], [6.778, 5.261, 6.718], [2.122, 7.525, 14.115], [9.443, 6.507, 6.872], [0.368, 0.908, 9.701], [6.498, 4.985, 11.753], [1.699, 2.822, 7.708], [9.465, 6.393, 8.504], [7.808, 2.2, 5.466], [10.126, 4.192, 11.206], [8.419, 0.962, 10.428], [3.26, 8.761, 6.034], [10.213, 5.752, 10.904], [5.09, 1.649, 5.201], [9.194, 1.832, 6.242], [2.772, 1.798, 9.854], [4.795, 3.093, 14.948], [9.324, 9.931, 8.396], [10.282, 8.156, 10.452], [3.969, 6.852, 8.9], [2.619, 8.9, 7.512], [6.53, 4.688, 8.218], [9.346, 1.766, 13.377], [7.016, 3.486, 11.362], [3.077, 2.262, 8.344], [6.088, 8.315, 7.163], [6.265, 6.781, 6.673], [9.394, 6.814, 10.044], [1.37, 1.759, 12.102], [3.602, 1.123, 5.686], [4.721, 0.326, 11.576], [8.343, 5.433, 6.373], [1.749, 6.509, 7.874], [1.329, 1.094, 14.611], [0.209, 4.017, 12.686], [5.746, 3.326, 8.595], [9.338, 0.889, 9.116], [4.695, 7.953, 9.796], [5.972, 8.356, 8.796], [3.092, 10.142, 5.184], [4.138, 3.494, 8.444], [8.864, 6.449, 16.343], [0.392, 7.649, 21.857], [0.44, 9.4, 23.812], [6.254, 5.867, 17.76], [1.806, 9.399, 22.337], [3.436, 3.154, 15.859], [7.487, 3.301, 17.343], [7.055, 2.392, 22.356], [1.707, 10.349, 16.137], [5.644, 0.647, 21.867], [7.258, 7.495, 16.867], [1.401, 0.88, 17.807], [9.647, 4.143, 23.448], [1.18, 6.075, 17.608], [8.499, 9.396, 23.877], [0.7, 4.233, 19.631], [7.823, 7.535, 18.911], [8.166, 4.142, 22.069], [6.728, 5.761, 20.283], [7.055, 5.893, 22.355], [3.242, 9.397, 23.872], [8.501, 5.896, 23.877], [1.806, 2.398, 22.335], [6.617, 9.423, 20.202], [5.945, 7.509, 19.705], [6.48, 0.885, 17.747], [6.956, 2.468, 20.117], [7.058, 9.394, 22.351], [1.899, 9.367, 20.147], [5.16, 9.931, 14.204], [5.685, 2.392, 23.828], [5.64, 4.142, 21.869], [1.805, 5.899, 22.337], [2.921, 7.649, 22.053], [1.658, 5.878, 20.196], [8.17, 7.644, 22.064], [9.645, 7.645, 23.447], [7.37, 4.194, 19.113], [10.506, 9.351, 15.664], [5.641, 7.638, 21.869], [8.5, 2.392, 23.881], [9.647, 0.646, 23.446], [5.686, 5.89, 23.828], [3.316, 2.199, 17.858], [0.39, 4.147, 21.856], [1.9, 4.783, 16.24], [1.748, 3.629, 17.871], [2.579, 8.639, 17.356], [0.442, 2.398, 23.813], [5.952, 0.774, 19.675], [4.491, 3.753, 18.338], [4.388, 4.146, 23.45], [5.685, 9.394, 23.818], [4.327, 9.069, 16.354], [8.424, 1.151, 15.976], [2.924, 0.646, 22.051], [0.098, 8.024, 18.671], [4.388, 7.645, 23.45], [5.592, 8.581, 17.76], [0.7, 3.579, 15.062], [0.777, 0.484, 19.747], [2.92, 4.151, 22.053], [0.441, 5.896, 23.814], [10.436, 7.458, 16.69], [0.394, 0.652, 21.855], [4.39, 0.645, 23.448], [5.527, 7.559, 15.264], [1.406, 2.395, 20.155], [8.172, 0.645, 22.061], [2.054, 7.58, 19.164], [3.243, 2.397, 23.864], [3.243, 5.899, 23.869], [9.795, 9.916, 12.378], [3.673, 0.461, 16.47], [5.272, 4.553, 14.515], [4.59, 6.098, 14.857], [9.469, -0.113, 19.564], [9.318, 4.355, 19.256], [2.69, 8.868, 14.837], [8.829, 9.992, 15.903], [3.698, 5.799, 16.402], [6.536, 8.705, 13.938], [8.717, 9.001, 17.318], [7.012, 7.311, 13.016], [8.481, 0.676, 12.157], [1.139, 6.665, 15.104], [4.035, 6.77, 19.083], [4.074, 1.077, 19.27], [4.558, 5.449, 17.96], [7.152, 10.249, 12.872], [7.655, 8.917, 15.211], [0.477, 2.404, 13.676], [9.028, 8.808, 19.033], [6.864, 2.204, 12.405], [5.489, 0.826, 12.991]]}, "run_times": ["melt and quench of 2 cells with the learned potential PET-MAD, 64 runs (167 atoms): 2,477 to 5,431 s each on 4 vCPUs (AMD EPYC, Intel Xeon).", "r²SCAN relaxation, 128 runs (167 atoms): 90 to 1,024 s each on 16 vCPUs (AMD EPYC, Intel Xeon).", "HSE06 single point, 4 runs (167 atoms): 403 to 511 s each on 16 vCPUs (AMD EPYC)."]}